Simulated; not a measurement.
{"formula": "Ba2TbNbO6", "space_group": "I4/m", "property": "relaxed structure and ground state", "method": {"name": "revPBE+D3", "program": "our DFT code", "in_general": "The crystal is relaxed with density functional theory in our DFT code, a plane-wave PAW code, using revPBE+D3, with spin. That is revPBE, a GGA functional, with the D3(BJ) correction for dispersion forces. DFT starts from a learned potential's guess (PET-MAD or PET-OMat) where that lies near the starting structure, and from the starting structure too where the guess goes far. A few collinear magnetic orders are tried wherever a moment survives, and the relaxation keeps the starting symmetry unless such an order lowers it. All this is at 0 K, for perfectly ordered crystals, without zero-point energy, spin–orbit coupling or a Hubbard U.", "caveats": ["Holding 4f in the core can leave false steps in formation energy against La and Lu, which keep it in the valence. We haven't measured them in revPBE+D3. A frozen 4f shell overstates the lanthanides' contraction. In our r²SCAN tests against measured cells, insulators' volumes were typically 2% too large with Pr or Nd and 1 to 2% too small with Dy to Tm, against 0.5% too large with Y, La or Lu.", "Tb's filled 4f level can really lie above the anions' bands, and narrow the gap greatly. Tb₂O₃'s measured optical gap is 3.8 eV (quoted by Gillen et al., arXiv:1208.0503), while in our test HSE06 gave 5.1 with that shell frozen.", "Our PAW files hold the 4f electrons of Tb in the core, as those of a trivalent ion, so its 4f moments and levels are left out unless a method treats that shell by name."]}, "notes": ["Tb is calculated as trivalent, with its 4f electrons held in the core, so their moment and levels are left out. Its PAW file is pslibrary's, regenerated by Quantum ESPRESSO 7.5's atomic code with an added f projector that was set by agreement with VASP."], "values": {"volume_Å3_per_atom": 15.23, "density_g_per_cm3": 6.79, "formation_energy_eV_per_atom": -3.077, "band_gap_eV": 3.18, "least_direct_gap_eV": 3.21, "magnetic_order_without_4f_moments": "none"}, "structure": {"cell": {"a": 5.971, "c": 8.545}, "sites": [["Ba", "4d", 0, 0.5, 0.25], ["Tb", "2a", 0, 0, 0], ["Nb", "2b", 0, 0, 0.5], ["O", "4e", 0, 0, 0.2649], ["O", "8h", 0.2272, 0.3037, 0]], "relaxed_in": "revPBE+D3", "starting_structure": "a measured one from the Crystallography Open Database", "before_relaxation": {"space_group": "I4/m", "cell": {"a": 5.984, "c": 8.482}, "sites": [["Ba", "4d", 0, 0.5, 0.25], ["Tb", "2a", 0, 0, 0], ["Nb", "2b", 0, 0, 0.5], ["O", "4e", 0, 0, 0.271], ["O", "8h", 0.242, 0.292, 0]]}}, "measured": ["Measured at an unlisted temperature: a = 5.984 Å and c = 8.482 Å (Fu and IJdo, Journal of Solid State Chemistry 179, 1022, 2006; COD 1528501). The relaxed volume is 0.3% larger. In the measured cell, the relaxed fractional coordinates put every atom within 0.12 Å of its measured place."], "notes_on_the_results": {"notes": ["Relaxed Ba₂TbNbO₆: space group I4/m, 10 atoms in the primitive cell, 15.23 Å³ per atom, 6.79 g/cm³", "Neighbours: Ba has 12 O (4 at 2.79, 4 at 2.99 and 4 at 3.24 Å) [BaO₁₂ cuboctahedron]. Tb has 6 O at 2.26 Å [TbO₆ octahedron]. Nb has 6 O at 2.01 Å [NbO₆ octahedron]. O1 has 1 Nb at 2.01 Å, 1 Tb at 2.26 Å and 4 Ba at 2.99 Å. O2 has 1 Nb at 2.01 Å, 1 Tb at 2.26 Å and 4 Ba (2 at 2.79 and 2 at 3.24 Å). The shortest Ba–Tb distance is 3.67 Å and Ba–Nb 3.67 Å.", "Formation energy: −3.077 eV per atom, from bcc Ba (space group Im-3m), hcp Tb (space group P6_3/mmc), bcc Nb (space group Im-3m) and O₂ molecules.", "Holding 4f in the core can leave false steps in formation energy against La and Lu, which keep it in the valence. We haven't measured them in revPBE+D3. A frozen 4f shell overstates the lanthanides' contraction. In our r²SCAN tests against measured cells, insulators' volumes were typically 2% too large with Pr or Nd and 1 to 2% too small with Dy to Tm, against 0.5% too large with Y, La or Lu. Tb's filled 4f level can really lie above the anions' bands, and narrow the gap greatly. Tb₂O₃'s measured optical gap is 3.8 eV (quoted by Gillen et al., arXiv:1208.0503), while in our test HSE06 gave 5.1 with that shell frozen.", "Magnetism: no moments survive from a start with parallel spins. Tb's 4f moment is left out, since its 4f electrons are held in the core.", "Band gap (revPBE+D3): 3.18 eV, indirect, from a point near k = (0.14, 0, 1) to the zone-boundary point k = (0.5, 0.5, 0). The least direct gap is 3.21 eV, at the zone-boundary point k = (0.5, 0.5, 0). Here k is in the reciprocal axes of the conventional cell."]}, "run_times": {"this_calculation": ["Our DFT code, revPBE+D3 single point, 2 runs (10 atoms): 5 s (245 k-points) and 7 s (4×4×4 k-mesh, spin-polarised) on 4 vCPUs (AMD EPYC).", "Our DFT code, revPBE+D3 relaxation (10 atoms, 4×4×4 k-mesh, 6 steps): 13 s on 4 vCPUs (AMD EPYC).", "Our DFT code, revPBE+D3 single point with band energies, 2 runs (10 atoms, 4×4×4 k-mesh): 5 s (bands at 27 k-points) and 7 s (bands at 77 k-points) on 4 vCPUs (AMD EPYC).", "s-dftd3, D3 dispersion energies at several volumes (10 atoms): 1 s on 4 vCPUs (AMD EPYC).", "Together these used 2.5 vCPU-minutes."]}}